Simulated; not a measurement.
{"formula": "Pd12PtIn3", "space_group": "P4/mmm", "property": "optical response and colour of a metal", "method": {"name": "r²SCAN", "program": "dft", "known_error": "In our tests on 21 metals, its reflectance near 633 nm missed the measured one by 4 percentage points in the median, but by 19 to 28 in copper, TiN and AuAl₂, and in an earlier test by 38 in VN."}, "notes": ["The spectrum is that of independent particles, without local fields or spin–orbit coupling. The free electrons' damping isn't calculated, but taken as 0.1 eV. The transitions between bands are smeared by 0.1 eV, and their lifetimes, which would smooth peaks and dips, are left out.", "A reflectance is a flat surface's at normal incidence, and the colour is that of its mirror reflection in daylight. They and ε are means over polarisations. The film is free-standing and has that mean ε, and the sunlight is AM1.5G. The sphere is far smaller than the wavelength, and a value for a range is a mean over photon energy.", "The lowest plasmon is taken as the first energy at which ε₁ rises through zero with an ε₂ under 2, or under 5 if that zero is sharp."], "values": {"unscreened_plasma_energy_of_free_electrons_eV": 3.67, "least_unscreened_plasma_energy_over_polarisations_eV": 2.99, "polarisation_of_plasmon_and_onset": "across c", "lowest_plasmon_eV": null, "interband_onset_eV": null, "reflectance_percent": {"450 nm": 61, "550 nm": 61, "633 nm": 62, "650 nm": 64}, "permittivity_at_633_nm": {"ε1": -8.2, "ε2": 18}, "interband_ε2": {"0.5 eV": 106, "0.75 eV": 74, "1 eV": 57, "1.25 eV": 35, "1.5 eV": 29, "2 eV": 18, "3 eV": 10, "5 eV": 6.0}, "plasmonic_quality_−ε1/ε2_at_633_nm": 0.45, "colour_CIELAB": {"L*": 82, "a*": 0, "b*": 0, "C*": 1}, "sunlight_absorbed_by_an_opaque_piece_percent": 32, "daylight_through_a_10_nm_film_percent": 23, "width_of_hyperbolic_range_eV": 0.0, "absorption_of_a_small_sphere_in_water_um2_per_um3": {"400 to 700 nm": 17, "700 to 1350 nm": 3.8}, "mean_interband_ε2_from_800_to_2500_nm": 56}, "structure": {"cell": {"a": 3.975, "c": 15.9}, "sites": [["Pd", "1a", 0, 0, 0], ["Pd", "1b", 0, 0, 0.5], ["Pd", "2g", 0, 0, 0.2462], ["Pd", "4i", 0, 0.5, 0.1219], ["Pd", "4i", 0, 0.5, 0.3731], ["Pt", "1c", 0.5, 0.5, 0], ["In", "1d", 0.5, 0.5, 0.5], ["In", "2h", 0.5, 0.5, 0.2474]], "relaxed_in": "r²SCAN", "starting_structure": "a calculated one from the Alexandria database"}, "ground_state": {"method": "r²SCAN", "program": "dft", "energy_above_hull_meV_per_atom": 23, "magnetic_order": "none"}, "notes_on_the_results": {"notes": ["The free electrons' plasma energy is 3.67 eV (4.0 across c and 3.0 along c). The plasmon is given for light polarised across c, where the crystal conducts best. That polarisation's ε₁ first rises through zero at 6.68 eV, but with an ε₂ of 3.3 that is too damped to count as a plasmon. With such a loss a zero counts only if its width is under a fifth of its energy, and this one's width is 4.59 eV. That polarisation has no plasmon up to 24 eV.", "For light polarised across c, the ε₂ of the transitions between bands is already over 1 at 0.3 eV, the lowest energy that is looked at, so no onset is given.", "At 633 nm, depending on the polarisation, it reflects 64% across c and 60% along c, a contrast of 4 points.", "The absorption of a small sphere of it in water has no strong, clear peak between 0.5 and 5 eV, but rises to 81 μm² per μm³ by 5 eV. The sphere's plasmon needs ε₁ near −3.5 and a small ε₂.", "From 6.68 eV to 7.03 eV, ε₁ is negative for one polarisation and positive for another, and that is the widest of several such stretches. But to count as hyperbolic it has to be larger in size than ε₂ in both, and no such range is 0.05 eV wide. Within that stretch it comes nearest at 6.76 eV, where ε is 0.10 + 3.4i across c and −0.09 + 3.4i along c."]}, "run_times": {"this_property": ["r²SCAN single point with independent-particle optics (16 atoms, 256 k-points, 128-point k-mesh for the optics, 279 bands, k·p interpolation between the k-points): 8.5 min on 4 vCPUs (Intel Xeon)."]}}